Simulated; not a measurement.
{"formula": "Ca2LaPaBi4", "space_group": "P2/m", "property": "spin–orbit splittings at the band edges", "method": {"name": "r²SCAN with spin–orbit coupling", "program": "dft", "known_error": "In our tests on 11 semiconductors with no atom heavier than tellurium, r²SCAN's split-off energies were typically 5% under the measured ones (in Carrier and Wei, arXiv:cond-mat/0403409), while its gaps are usually too narrow, and its spin splittings have had only one test against measurement (Sakano et al., arXiv:1205.3005)."}, "notes": ["The bands, and so the gap, were made self-consistent with spin–orbit coupling, with no atom moved.", "The crystal has an inversion, which with time reversal keeps every level twofold, so no band's spins are split.", "Coordinates of k are in the reciprocal axes of the conventional cell.", "The remaining notes are on the crystal's structure and ground state.", "Few compounds of Pa have been made, so a missing competing phase is likelier than usual.", "The ground state's two gaps alone don't show whether spin–orbit coupling has inverted the bands.", "Without spin–orbit coupling, the gap in r²SCAN+rVV10 of a compound of Pb, Bi or Po can be far wider than the real one, as it is in PbTe and Bi₂Te₃.", "With spin–orbit coupling a gap in r²SCAN+rVV10 is usually too narrow, unless the bands are inverted, so it needn't be nearer the real one than the gap without."], "caution": "Some of these results are doubtful; see the notes after them.", "values": {"r²SCAN_gap_without_the_coupling_eV": 0.45, "r²SCAN_gap_with_the_coupling_eV": 0.14, "valence_top_at": "Γ", "conduction_bottom_at": "near k = (0.58, 0.5, −0.33)", "valence_spin_splitting_meV": 0, "valence_spin_splitting_coefficient_α_eV_Å": 0, "conduction_spin_splitting_meV": 0, "conduction_spin_splitting_coefficient_α_eV_Å": 0}, "structure": {"cell": {"a": 7.829, "b": 4.604, "c": 7.967, "beta": 109.65}, "sites": [["Ca", "1a", 0, 0, 0], ["Ca", "1f", 0, 0.5, 0.5], ["La", "1e", 0.5, 0.5, 0], ["Pa", "1g", 0.5, 0, 0.5], ["Bi", "2m", 0.2558, 0, 0.7373], ["Bi", "2n", 0.2613, 0.5, 0.2657]], "relaxed_in": "r²SCAN+rVV10", "starting_structure": "a calculated one from the Alexandria database"}, "ground_state": {"method": "r²SCAN+rVV10", "program": "dft", "energy_above_hull_meV_per_atom": 22, "magnetic_order": "none"}, "notes_on_the_results": {"notes": ["In so narrow a gap the coupling may have inverted the bands, which this calculation doesn't check.", "Without the coupling, the conduction edge at Γ has three levels within 235 meV. With it, the second pair of levels there lies 222 meV higher than the first, and the third 656 meV higher. The closest fit to one threefold level has a split-off energy of 520 meV, with the reverse of the coupling's sign in p orbitals. That doesn't count as a value, since they may be unrelated f levels of La or Pa.", "Without the coupling, the valence edge isn't a threefold level that lies clear of the other bands, so it gets no split-off energy."]}, "run_times": {"this_property": ["r²SCAN single point, 2 runs (8 atoms): 9 s (32 k-points) and 19 s (128 k-points) on 4 vCPUs (Intel Xeon).", "r²SCAN single point with band energies (8 atoms, 96 k-points, bands at 162 k-points): 18 s on 16 vCPUs (Intel Xeon).", "r²SCAN single point with band energies (8 atoms, 96 k-points, bands at 22 k-points): 19 s on 4 vCPUs (Intel Xeon).", "r²SCAN+SOC single point with band energies (8 atoms, 54 k-points, with a search for the band edges over many further k-points): 19 s on 16 vCPUs (Intel Xeon).", "Together these used 13 vCPU-minutes."]}}